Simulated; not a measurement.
{"what": "The passage of one K atom through monolayer 1T-PtSe₂ with two Se vacancies, one in each face and as close as they can be.", "series": ["Metals through monolayer 1T-PtSe₂ with two Se vacancies, one in each face and as close as they can be (the metal changes)", "K through openings in monolayer 1T-PtSe₂ (the opening changes)", "K through sheets with two chalcogen vacancies, one in each face and as close as they can be (the sheet changes)"], "method": "Plane-wave PAW DFT in our DFT code, with a smooth cutoff about 570 eV, Gaussian smearing of 0.01 eV, a dipole correction and a search for lower electronic states at each minimum and top. Structures, and every value that names no other method, are from r²SCAN+rVV10 on Γ alone, at its own lattice constant. The values of HSE06+rVV10, rev-vdW-DF2, RPBE are single points at those structures, and not their own minima or saddles. HSE06's rVV10 has our DFT code's own fitted damping. RPBE has no dispersion. Each value under energies includes the change that r²SCAN+rVV10 gave on a Γ-centred 3×3 k-mesh. The periodic cell is neutral, with one guest, and the sheet free-standing, with no substrate, metal film or field. Energies are static, with no zero-point or thermal terms, and with collinear spin and no spin–orbit coupling.", "search": "The learned potential PET-MAD-S 1.6 proposed the structures: it dropped the atom on up to ten spots of each face (or of one, where they're alike) and put it at 16 random places in the sheet, all within 3.4 Å of the defect's middle, and relaxed 15 ways through, of which 3 had their minima relaxed in DFT. The minima and tops given here were then relaxed in r²SCAN+rVV10, with every atom free and the cell fixed, the tops by a climbing elastic band. The atom was also dropped into the widest channel in r²SCAN+rVV10 itself. The path is the lowest over all those hops, which may be joined through copies by symmetry. Hops that looked far lower than the highest weren't climbed. No path was tried on which the atom stays behind in place of one of the sheet's, so a lower route may exist.", "lab_check": "The barriers are unchecked, as we found no measured one for a metal's passage through a known opening. Against related measurements, mostly on supported sheets or bulk crystals, r²SCAN+rVV10 missed two of our marks. Taking a top under the free atom's energy plus 0.3 eV as passable, it gave 4 of 5 reported outcomes (3 of them inferred with DFT's help), but not the only one that was blocked, Au at bilayer silica. For K on graphene it gave a binding 46% (0.46 eV) stronger, and a height just over 7% lower, than those on graphite, against marks of 25% and 7%. It met our marks on 6 bond lengths in graphene's holes (1.2% off on average; 4 are EXAFS fits of N-doped carbon powders) and on adatoms' sites and magnetism (5 of 6 right, but not Co's site).", "known_errors": "The search can miss a lower path or minimum. A second one, with other random starts and twice the effort, moved 5 of 58 random cases' barriers by over 0.1 eV: one down by 0.4 eV (53%), and four up by 8 to 14%. Another learned potential led DFT to a barrier over 0.1 eV lower in 2 of 27 (by 4 to 5%), and to such a deeper minimum in 1 of 28 (by 7% of its binding). Cells about twice as large moved 10 barriers by 0.05 eV on average (1.5% of their mean, but 45% of the smallest), and their binding energies by up to 7%, though the cases that depend most on the k-mesh weren't among them. In 4 cases VASP, on the same structures, differed by up to 0.02 eV in the barrier (at most 8%) and up to 0.13 eV in the binding energy (29% of that one).", "definitions": "A minimum counts if the guest has pulled none of the sheet's atoms from its place and lies within 4.2 Å of the defect's axis, or else only where no other was found. A landing is the lowest such one that an atom dropped from that side relaxed into, which can lie within the sheet, or at which the proposed paths stopped at over 1.8 Å from the middle on that side, if the way from there has the same top. A barrier is the path's top over that landing, so it leaves out the energy to get away again afterwards. The binding energy is the free atom's and the empty sheet's, less that of the deepest minimum that counts, which needn't lie on the path. A height is over the sheet's middle plane, as that lies about the atom. The solid metal is bcc K.", "empty_sheet": {"cell": "Pt16Se30", "unstrained_lattice_constant_A": 3.684, "faces_are_alike": true, "widest_straight_channel_radius_to_the_nuclei_A": 2.01, "cell_moment_muB": {"r²SCAN+rVV10": 0.0, "HSE06+rVV10": 0.0, "rev-vdW-DF2": 0.0, "RPBE": 0.0}, "highest_filled_and_lowest_empty_level_from_the_upper_vacuum_eV": {"r²SCAN+rVV10": [-5.62, -4.86], "HSE06+rVV10": [-5.77, -4.76]}, "about": "This is the lowest form that was found from starts near the plain cut. One whose atoms have hopped to other sites could be lower.", "largest_move_as_the_opening_relaxed_A": 0.13}, "free_atom_moment_muB": {"r²SCAN+rVV10": 1.0, "HSE06+rVV10": 1.0, "rev-vdW-DF2": 1.0, "RPBE": 1.0}, "energies": {"barrier_from_above_eV": {"r²SCAN+rVV10": 2.54, "HSE06+rVV10": 2.41, "rev-vdW-DF2": 2.52, "RPBE": 2.72}, "binding_energy_eV": {"r²SCAN+rVV10": 3.19, "HSE06+rVV10": 3.21, "rev-vdW-DF2": 2.8, "RPBE": 2.43}, "top_over_the_free_atom_eV": {"r²SCAN+rVV10": -0.64, "HSE06+rVV10": -0.8, "rev-vdW-DF2": -0.29, "RPBE": 0.29}, "deepest_minimum_over_the_solid_metal_eV": {"r²SCAN+rVV10": -2.27}, "top_over_the_solid_metal_eV": {"r²SCAN+rVV10": 0.28}, "deepest_minimum_over_an_adatom_on_the_perfect_sheet_eV": {"r²SCAN+rVV10": -1.15, "HSE06+rVV10": -1.28, "rev-vdW-DF2": -1.02, "RPBE": -0.99}, "top_over_an_adatom_on_the_perfect_sheet_eV": {"r²SCAN+rVV10": 1.39, "HSE06+rVV10": 1.13, "rev-vdW-DF2": 1.5, "RPBE": 1.73}}, "agreement": {"barrier_from_above": "The 4 functionals span 0.31 eV (12% of r²SCAN+rVV10's value), and agree on the sign.", "binding_energy": "The 4 functionals span 0.78 eV (24% of r²SCAN+rVV10's value), and agree on the sign.", "top_over_the_free_atom": "The 4 functionals span 1.09 eV (170% of r²SCAN+rVV10's value), and differ in sign."}, "rates": {"about": "log₁₀ of the passages a second of an atom at the upper landing, by Arrhenius's law with an assumed, and not calculated, attempt frequency of 10¹³ per second. It leaves out getting away on the far side, and the atom's leaving by easier ways.", "at_100_C": {"r²SCAN+rVV10": -21.3, "HSE06+rVV10": -19.5, "rev-vdW-DF2": -21.0, "RPBE": -23.7, "spread_in_decades": 4.2}, "at_400_C": {"r²SCAN+rVV10": -6.0, "HSE06+rVV10": -5.0, "rev-vdW-DF2": -5.9, "RPBE": -7.4, "spread_in_decades": 2.3}}, "landing_from_above": {"height_A": 2.77, "nearest_neighbours_A": {"Pt": [3.42, 3.42, 3.51]}, "guest_hirshfeld_moment_muB": 0.01, "guest_bader_charge_e": 0.87, "largest_move_of_a_sheet_atom_A": 0.09, "cell_moment_muB": {"r²SCAN+rVV10": 1.0, "HSE06+rVV10": 1.0, "rev-vdW-DF2": 1.0, "RPBE": 1.0}, "highest_filled_and_lowest_empty_level_from_the_upper_vacuum_eV": {"r²SCAN+rVV10": [-4.46, -3.96], "HSE06+rVV10": [-4.83, -3.84]}}, "top_of_the_path": {"height_A": -0.29, "nearest_neighbours_A": {"Pt": [2.82, 2.83, 3.2, 3.43], "Se": [3.15, 3.26, 3.38]}, "guest_hirshfeld_moment_muB": 0.02, "guest_bader_charge_e": 0.76, "sheet_bonds_opened": ["Pt–Se from 2.47 to 4.42 Å"], "largest_move_of_a_sheet_atom_A": 2.1, "cell_moment_muB": {"r²SCAN+rVV10": 1.0, "HSE06+rVV10": 1.0, "rev-vdW-DF2": 1.0, "RPBE": 1.0}, "highest_filled_and_lowest_empty_level_from_the_upper_vacuum_eV": {"r²SCAN+rVV10": [-5.39, -5.06], "HSE06+rVV10": [-5.62, -4.95]}, "energy_of_bending_the_sheet_alone_eV": 2.75}, "path": {"about": "From above to below, in r²SCAN+rVV10, without the finer mesh. Energies count from the landing from above, and the images' include the smearing's entropy.", "steps": [{"minimum_eV": 0.0, "height_A": 2.77, "nearest_neighbours_A": {"Pt": [3.42, 3.42, 3.51]}}, {"hop": "climbed", "top_eV": 2.63, "images_height_A": [2.77, 2.45, 2.19, 0.86, -0.29, -1.47, -2.46, -2.53, -2.77], "images_eV": [0.0, 0.59, 1.63, 2.21, 2.63, 2.26, 1.79, 0.8, 0.0], "images_cell_moment_muB": [1.0, 1.0, 1.0, 1.0, 1.0, 1.0, 1.0, 1.0, 1.0]}, {"minimum_eV": 0.0, "height_A": -2.77, "nearest_neighbours_A": {"Pt": [3.42, 3.42, 3.51]}}], "crosses_this_far_from_the_axis_A": 0.5, "higher_paths_tops_eV": [2.78]}, "structures": {"about": "Cartesian positions in Å, from r²SCAN+rVV10, of the guest and of 24 of the sheet's atoms about its way.", "cell": [[14.737, 0.0, 0.0], [-7.368, 12.763, 0.0], [0.0, 0.0, 17.0]], "empty": ["Pt -0.85 1.48 0.00", "Pt -2.74 4.75 0.00", "Se -0.89 3.64 1.27", "Se -2.71 2.59 -1.27", "Pt 0.85 -1.48 0.00", "Se 2.71 -2.59 1.27", "Se 0.89 -3.64 -1.27", "Pt 2.72 1.57 -0.09", "Se 4.52 0.53 1.29", "Se 2.66 -0.51 -1.37", "Pt 0.90 4.73 -0.05", "Se 2.72 3.66 1.29", "Se 0.89 2.56 -1.37", "Pt 4.55 -1.58 -0.05", "Se 4.64 2.68 -1.32", "Se -4.64 -2.68 1.32", "Pt -4.55 1.58 0.05", "Se -2.66 0.51 1.37", "Se -4.52 -0.53 -1.29", "Se -4.58 3.72 1.37", "Pt -0.90 -4.73 0.05", "Pt -2.72 -1.57 0.09", "Se -0.89 -2.56 1.37", "Se -2.72 -3.66 -1.29"], "landing_from_above": ["K 0.92 0.53 2.73", "Pt -0.84 1.51 -0.04", "Pt -2.75 4.75 0.01", "Se -0.88 3.69 1.30", "Se -2.77 2.63 -1.32", "Pt 0.88 -1.48 -0.04", "Se 2.75 -2.61 1.30", "Se 0.89 -3.72 -1.32", "Pt 2.70 1.56 -0.11", "Se 4.51 0.51 1.29", "Se 2.68 -0.53 -1.39", "Pt 0.91 4.75 -0.05", "Se 2.70 3.65 1.29", "Se 0.88 2.59 -1.39", "Pt 4.57 -1.59 -0.05", "Se 4.65 2.68 -1.32", "Se -4.64 -2.68 1.33", "Pt -4.56 1.59 0.06", "Se -2.64 0.53 1.33", "Se -4.53 -0.52 -1.29", "Se -4.58 3.72 1.37", "Pt -0.91 -4.75 0.06", "Pt -2.73 -1.58 0.07", "Se -0.87 -2.55 1.33", "Se -2.72 -3.67 -1.29"], "top_of_the_path": ["K -0.39 0.33 -0.30", "Pt -0.95 2.71 -1.70", "Pt -2.85 4.83 -0.14", "Se -0.93 3.42 0.58", "Se -3.31 2.87 -1.70", "Pt 1.11 -1.98 0.31", "Se 3.01 -2.75 1.67", "Se 0.87 -3.80 -1.25", "Pt 2.81 1.54 -0.11", "Se 4.50 0.55 1.39", "Se 2.71 -0.71 -1.15", "Pt 0.99 4.80 -0.20", "Se 2.71 3.66 1.21", "Se 1.44 2.84 -1.79", "Pt 4.64 -1.63 0.16", "Se 4.76 2.70 -1.35", "Se -4.71 -2.74 1.52", "Pt -4.64 1.58 0.04", "Se -2.96 0.44 1.51", "Se -4.55 -0.58 -1.20", "Se -4.58 3.74 1.30", "Pt -0.93 -4.82 0.12", "Pt -2.83 -1.66 0.26", "Se -0.91 -2.72 1.54", "Se -2.74 -3.68 -1.16"]}, "run_times": ["relaxation with r²SCAN+rVV10 in our DFT code (3 atoms): 9 s on 8 vCPUs (AMD EPYC).", "starting structures, relaxed by the learned potential PET-MAD-S 1.6 (46 atoms): 24 s on 4 vCPUs (AMD EPYC).", "r²SCAN+rVV10 relaxations in our DFT code, with searches for lower electronic states, 19 runs (46 to 47 atoms): 107 to 384 s each on 16 vCPUs (AMD EPYC, Intel Xeon).", "a search for resting places and paths, by the learned potential PET-MAD-S 1.6 (47 atoms): 555 s on 8 vCPUs (AMD EPYC).", "r²SCAN+rVV10 climbing elastic band in our DFT code, with a search for lower electronic states at its top, 3 runs (47 atoms): 1,046 to 5,366 s each on 16 vCPUs (AMD EPYC, Intel Xeon).", "single points in our DFT code, with searches for lower electronic states, by r²SCAN+rVV10, rev-vdW-DF2, RPBE, 4 runs (1 to 47 atoms): 86 to 1,430 s each on 16 vCPUs (AMD EPYC, Intel Xeon).", "HSE06+rVV10 single point in our DFT code, started from r²SCAN+rVV10's, with searches for lower electronic states, 2 runs (47 atoms): 39 to 59 s each on one H100.", "single points in our DFT code, with searches for lower electronic states, by r²SCAN+rVV10 (46 atoms): 465 s on 16 vCPUs (AMD EPYC).", "HSE06+rVV10 single point in our DFT code, started from r²SCAN+rVV10's, with searches for lower electronic states, 2 runs (1 to 46 atoms): 17 to 36 s each on one H200.", "r²SCAN+rVV10 relaxation of the solid metal in our DFT code (1 atoms): 26 s on 8 vCPUs (Intel Xeon)."]}